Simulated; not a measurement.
{"formula": "Ta2Pd9Al", "space_group": "P4/mmm", "property": "Bader charges", "method": {"name": "r²SCAN, with Bader's analysis of the density", "program": "our DFT code", "known_error": "In our tests on over 100 crystals, our DFT code's and VASP's mean charges of an element differed by 0.01 e in the median, and by about 0.3 e at most, in perchlorates, where our DFT code's match a calculation with all the electrons."}, "notes": ["Sites are numbered by element in the order of the structure's list, and are given only where an element's atoms differ by 0.05 e or more.", "A Bader charge is not an oxidation state: in a salt it's usually smaller, and in an alloy it also counts how the atoms share the space.", "Our own script averages the atoms' charges, and gives any maximum of the density on a bond between two like atoms of a non-metal or metalloid to those atoms.", "Electrons between the atoms, as in an electride, count as an atom's unless the density has a maximum there.", "The values leave out spin–orbit coupling."], "structure": {"cell": {"a": 3.914, "c": 11.754}, "sites": [["Ta", "2g", 0, 0, 0.3266], ["Pd", "1c", 0.5, 0.5, 0], ["Pd", "2e", 0, 0.5, 0.5], ["Pd", "2h", 0.5, 0.5, 0.335], ["Pd", "4i", 0, 0.5, 0.1679], ["Al", "1a", 0, 0, 0]], "relaxed_in": "r²SCAN", "starting_structure": "a calculated one from the Alexandria database"}, "values": {"mean_charges_e": {"Ta": 1.6, "Pd": -0.53, "Al": 1.53}, "charges_of_unlike_sites_e": {"Pd1": -0.62, "Pd2": -0.49, "Pd3": -0.5, "Pd4": -0.53}, "mean_basin_volumes_Å3": {"Ta": 12.9, "Pd": 16.2, "Al": 8.4}}, "ground_state": {"method": "r²SCAN", "program": "our DFT code", "energy_above_hull_meV_per_atom": 49, "magnetic_order": "none"}, "run_times": {"this_property": ["Our DFT code, r²SCAN single point with Bader charges (12 atoms, 486 k-points): 42 s on 4 vCPUs (Intel Xeon)."]}}